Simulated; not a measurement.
{"series": "CH₃ on the dangling bonds in a stack of amorphous HfO₂ on monolayer MoS₂", "what_changes": "the site", "about": "These values are gathered from the members' own records, and the series may have further members that aren't given here. A pair of members is compared in the methods that have both. The methods disagree on it if two put it in opposite orders, each by more than any stated margin, and it's otherwise too close to tell if one is within that margin. Signs are counted likewise. A percentage is null where the mean size is within the margin. Agreement between methods doesn't show that they're right.", "quantities": [{"quantity": "the binding energy against the free atoms or radicals, in eV, with the Fermi level at mid-gap in monolayer MoS₂", "methods_and_checks": ["Plane-wave PAW DFT, with waves that fade out about a cutoff of 510 eV and end at 561, the one k-point (¼, ¼, ¼) and 0.01 eV of Gaussian smearing. The meta-GGA r²SCAN and the screened hybrid HSE06 each relaxed all the atoms, at a fixed lattice. In this stack r²SCAN has rVV10 and HSE06 has D3(BJ), and the others have no dispersion. In the model that corrects for periodic images, the sheet has its bulk crystal's permittivities over one layer's spacing, and a further 0.6 Å of vacuum, with smoothed edges, parts it from the insulator on each side. That width was fitted to the far atoms' potentials in 58 charged states of such stacks with glasses, and in five with h-BN. The learned potential PET-MAD proposed the forms. Each defect is in its lowest held charge, and a group such as OH is whole unless a note says otherwise. A layer's band edges are calculated apart, in the same functional on a k-mesh, and lined up by the potential at its inner atoms. They are the bulk material's, and lack a thin layer's confinement, though a monolayer's are those of the lone sheet. A crystal's have r²SCAN's shift from spin–orbit coupling, which nothing else has, and a glass's lie in the tails of its bands. Against 10 measured activation energies of H₂'s reaction with dangling bonds and of the H's loss, with zero-point terms, HSE06 was 0.35 eV off on average (16% of their size). That missed our marks, but beat predicting no change between like cases. The others' mean misses were: HISS 0.36 eV (17%), r²SCAN 0.39 eV (18%). At the Si and Ge of a channel, its barriers counted from H₂ in the gas were on average 0.33 eV too low (21%), and its energies to free an H atom 0.48 eV too high (18%). Some of the measured barriers count from H₂ dissolved in the oxide, which could move that first error by 0.1 eV (6%) either way. Those are all in Si, SiGe, SiC or SiO₂, and no other material's, passivant's or step's energy was checked. r²SCAN's anharmonic X–H stretches were on average 2.6% from 12 measured ones, some of them on free surfaces. That failed our check, as it did no better between like cases than predicting no change. Against 10 measured levels of dangling bonds at Si and SiC under SiO₂, HSE06 was 0.58 eV off on average (28% of the gap). That failed our check, as it did no better between like cases than predicting no change. On Si its +1/0 levels were on average 0.31 eV too low (28%), and its 0/−1 levels 0.13 eV too high (12%). On SiC those of a C adatom over a second-layer C, which may not be the measured centre, were 2.01 eV too high (62%). Against 46 measured levels of main-group defects in bulk crystals, placed in the middle of such stacks' channels, HSE06 gave a value for 43, and was 0.13 eV off on average (7% of the gap). That missed our marks, but beat predicting no change between like cases. Against 24 measured levels of transition metals placed likewise, HSE06 was 0.18 eV off on average (13% of the gap). That passed our check. Against 9 measured levels in insulators, which are less surely assigned, HSE06 gave a value for 7, and was 0.54 eV off on average (8% of the insulator's calculated gap), mostly too low. That missed our marks, but beat predicting no change between like cases. Against 36 measured valence offsets at insulators, HSE06 was 0.73 eV off on average (36% of their size), mostly too low. That missed our marks, but beat predicting no change between like cases. HSE06's isotropic hyperfine couplings were a median of 22% from 9 measured ones. That missed our marks, but beat predicting no change between like cases."], "members": [{"member": "a dangling bond on O, backed by one Hf, at H194, 2.0 Å into the amorphous HfO₂ from interface 1, monolayer MoS₂ under amorphous HfO₂", "note": "At mid-gap HSE06 has the charge −1 when bare, and +2 with the passivant. The stack was built round an H atom at this site, so a larger passivant may have less room than one that was there as the insulator grew. In HSE06's charge +2 the group has come apart, as H201 has left it. In HSE06's charge +1 the group has come apart, as H201 has left it. With the passivant: In HSE06's charge +2 and +1 every held start rebonded, so that the defect left the site at which it was made, or spread into the glass. A level to a charge that stayed includes that rearrangement, which needn't be undone when the carrier returns.", "HSE06": 4.52, "HISS": 4.32, "r²SCAN": 3.54}, {"member": "a dangling bond on O, backed by three Hf, at H191, 2.0 Å into the amorphous HfO₂ from interface 1, monolayer MoS₂ under amorphous HfO₂", "note": "At mid-gap HSE06 has the charge −1 when bare, and 0 with the passivant. The stack was built round an H atom at this site, so a larger passivant may have less room than one that was there as the insulator grew. ", "HSE06": 2.45, "HISS": 2.0, "r²SCAN": 1.94}], "agreement": {"margin": 0.05, "all methods": {"on_each_member's_sign": {"agree": 2, "disagree": 0}, "on_each_pair's_order": {"agree": 1, "disagree": 0}}, "HISS against HSE06": {"on_each_member's_sign": {"agree": 2, "disagree": 0}, "on_each_pair's_order": {"agree": 1, "disagree": 0}, "mean_difference": -0.325, "mean_absolute_difference_as_percent_of_the_mean_size": 9.3, "mean_absolute_difference_in_changes_between_members_as_percent_of_their_mean_size": 12.1}, "r²SCAN against HSE06": {"on_each_member's_sign": {"agree": 2, "disagree": 0}, "on_each_pair's_order": {"agree": 1, "disagree": 0}, "mean_difference": -0.745, "mean_absolute_difference_as_percent_of_the_mean_size": 21.4, "mean_absolute_difference_in_changes_between_members_as_percent_of_their_mean_size": 22.7}}}, {"quantity": "the energy that passivation takes up, in eV, with atoms exchanged with their elements and the Fermi level at mid-gap in monolayer MoS₂", "methods_and_checks": ["Plane-wave PAW DFT, with waves that fade out about a cutoff of 510 eV and end at 561, the one k-point (¼, ¼, ¼) and 0.01 eV of Gaussian smearing. The meta-GGA r²SCAN and the screened hybrid HSE06 each relaxed all the atoms, at a fixed lattice. In this stack r²SCAN has rVV10 and HSE06 has D3(BJ), and the others have no dispersion. In the model that corrects for periodic images, the sheet has its bulk crystal's permittivities over one layer's spacing, and a further 0.6 Å of vacuum, with smoothed edges, parts it from the insulator on each side. That width was fitted to the far atoms' potentials in 58 charged states of such stacks with glasses, and in five with h-BN. The learned potential PET-MAD proposed the forms. Each defect is in its lowest held charge, and a group such as OH is whole unless a note says otherwise. A layer's band edges are calculated apart, in the same functional on a k-mesh, and lined up by the potential at its inner atoms. They are the bulk material's, and lack a thin layer's confinement, though a monolayer's are those of the lone sheet. A crystal's have r²SCAN's shift from spin–orbit coupling, which nothing else has, and a glass's lie in the tails of its bands. Against 10 measured activation energies of H₂'s reaction with dangling bonds and of the H's loss, with zero-point terms, HSE06 was 0.35 eV off on average (16% of their size). That missed our marks, but beat predicting no change between like cases. The others' mean misses were: HISS 0.36 eV (17%), r²SCAN 0.39 eV (18%). At the Si and Ge of a channel, its barriers counted from H₂ in the gas were on average 0.33 eV too low (21%), and its energies to free an H atom 0.48 eV too high (18%). Some of the measured barriers count from H₂ dissolved in the oxide, which could move that first error by 0.1 eV (6%) either way. Those are all in Si, SiGe, SiC or SiO₂, and no other material's, passivant's or step's energy was checked. r²SCAN's anharmonic X–H stretches were on average 2.6% from 12 measured ones, some of them on free surfaces. That failed our check, as it did no better between like cases than predicting no change. Against 10 measured levels of dangling bonds at Si and SiC under SiO₂, HSE06 was 0.58 eV off on average (28% of the gap). That failed our check, as it did no better between like cases than predicting no change. On Si its +1/0 levels were on average 0.31 eV too low (28%), and its 0/−1 levels 0.13 eV too high (12%). On SiC those of a C adatom over a second-layer C, which may not be the measured centre, were 2.01 eV too high (62%). Against 46 measured levels of main-group defects in bulk crystals, placed in the middle of such stacks' channels, HSE06 gave a value for 43, and was 0.13 eV off on average (7% of the gap). That missed our marks, but beat predicting no change between like cases. Against 24 measured levels of transition metals placed likewise, HSE06 was 0.18 eV off on average (13% of the gap). That passed our check. Against 9 measured levels in insulators, which are less surely assigned, HSE06 gave a value for 7, and was 0.54 eV off on average (8% of the insulator's calculated gap), mostly too low. That missed our marks, but beat predicting no change between like cases. Against 36 measured valence offsets at insulators, HSE06 was 0.73 eV off on average (36% of their size), mostly too low. That missed our marks, but beat predicting no change between like cases. HSE06's isotropic hyperfine couplings were a median of 22% from 9 measured ones. That missed our marks, but beat predicting no change between like cases."], "members": [{"member": "a dangling bond on O, backed by one Hf, at H194, 2.0 Å into the amorphous HfO₂ from interface 1, monolayer MoS₂ under amorphous HfO₂", "note": "At mid-gap HSE06 has the charge −1 when bare, and +2 with the passivant. The stack was built round an H atom at this site, so a larger passivant may have less room than one that was there as the insulator grew. In HSE06's charge +2 the group has come apart, as H201 has left it. In HSE06's charge +1 the group has come apart, as H201 has left it. With the passivant: In HSE06's charge +2 and +1 every held start rebonded, so that the defect left the site at which it was made, or spread into the glass. A level to a charge that stayed includes that rearrangement, which needn't be undone when the carrier returns.", "HSE06": -3.29, "HISS": -3.32, "r²SCAN": -2.36}, {"member": "a dangling bond on O, backed by three Hf, at H191, 2.0 Å into the amorphous HfO₂ from interface 1, monolayer MoS₂ under amorphous HfO₂", "note": "At mid-gap HSE06 has the charge −1 when bare, and 0 with the passivant. The stack was built round an H atom at this site, so a larger passivant may have less room than one that was there as the insulator grew. ", "HSE06": -1.22, "HISS": -1.0, "r²SCAN": -0.75}], "agreement": {"margin": 0.05, "all methods": {"on_each_member's_sign": {"agree": 2, "disagree": 0}, "on_each_pair's_order": {"agree": 1, "disagree": 0}}, "HISS against HSE06": {"on_each_member's_sign": {"agree": 2, "disagree": 0}, "on_each_pair's_order": {"agree": 1, "disagree": 0}, "mean_difference": 0.095, "mean_absolute_difference_as_percent_of_the_mean_size": 5.5, "mean_absolute_difference_in_changes_between_members_as_percent_of_their_mean_size": 12.1}, "r²SCAN against HSE06": {"on_each_member's_sign": {"agree": 2, "disagree": 0}, "on_each_pair's_order": {"agree": 1, "disagree": 0}, "mean_difference": 0.7, "mean_absolute_difference_as_percent_of_the_mean_size": 31.0, "mean_absolute_difference_in_changes_between_members_as_percent_of_their_mean_size": 22.2}}}]}